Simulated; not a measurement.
{"formula": "Mn2GaB2", "space_group": "Cmmm", "property": "magnetic ground state among collinear orders", "method": {"name": "r²SCAN", "program": "dft", "known_error": "On metals of V to Ni other than oxides and halides in our tests, it told rightly whether a magnet has a net moment or is an antiferromagnet in 82 of 96, made strong magnets' net moments 14% too large on average, and gave moments to 13 of 22 that have no magnetic order. Its competing phases and elements may have used one too. Put on one zero, their energies agreed within 0.13 meV per atom in nine of ten, but about one magnetic run in fifty ended in another state."}, "notes": ["The moments are spins alone, and a site's is that within a sphere whose radius is about 0.4 of its atom's shortest bond.", "r²SCAN can give a metal moments that are too large, or that the real one lacks, and can choose the wrong order."], "caution": "Some of these results are doubtful; see the notes after them.", "values": {"magnetic_order": "antiferromagnetic", "kind_of_order_is_decided_in_this_method": true, "net_moment_μB_per_formula_unit": 0.0, "site_moments_μB": {"Mn": [2.81, -2.81]}, "list_of_orders": [{"order": "the ground state's order (spins opposed in none of the Mn–Mn pairs at 2.75 Å, all at 3.05 Å and none at 3.16 Å)", "energy_meV_per_magnetic_atom": -116}, {"order": "spins opposed in none of the Mn–Mn pairs at 2.75 Å, all at 3.05 Å and all at 3.16 Å", "energy_meV_per_magnetic_atom": -73}, {"order": "spins opposed in all of the Mn–Mn pairs at 2.75 Å, all at 3.05 Å and none at 3.16 Å", "energy_meV_per_magnetic_atom": -67}, {"order": "spins opposed in all of the Mn–Mn pairs at 2.75 Å, all at 3.05 Å and all at 3.16 Å", "energy_meV_per_magnetic_atom": -38}, {"order": "parallel spins", "energy_meV_per_magnetic_atom": 0}]}, "structure": {"cell": {"a": 2.983, "b": 10.921, "c": 3.054}, "sites": [["Mn", "4i", 0, 0.1422, 0], ["Ga", "2c", 0.5, 0, 0.5], ["B", "4j", 0, 0.2906, 0.5]], "relaxed_in": "r²SCAN", "starting_structure": "a calculated one from the Open Quantum Materials Database"}, "ground_state": {"method": "r²SCAN", "program": "dft", "energy_above_hull_meV_per_atom": 89}, "notes_on_the_results": {"notes": ["By their coarse meshes of k-points, the list's energies can be several meV off.", "Spins are parallel out to 2.98 Å, and opposed in all of the Mn–Mn pairs at 3.05 Å and in none at 3.10 Å. The spins form alternating (001) layers, 3.1 Å apart.", "This is the lowest state found from 23 collinear starts. The list's distances and energies, per Mn, are from rougher runs with fewer k-points, on the structure relaxed from parallel spins. With the two compared states relaxed and with the full k-points, this state lies 123 meV per Mn below parallel spins. The list leaves out further states, from −3.4 up."]}}